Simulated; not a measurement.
{"formula": "LaY2RhPd2Sn3", "space_group": "Amm2", "property": "relaxed structure and formation energy", "method": {"name": "r²SCAN", "program": "dft", "known_error": "On alloys and other crystals with few anions or none in our tests, it missed measured formation enthalpies by 0.05 eV per atom and volumes by 1.5% on average. Its competing phases and elements may have used any of our builds. Put on one zero, their energies agreed within 0.13 meV per atom in nine of ten, but about one magnetic run in fifty ended in another state."}, "notes": ["A learned potential took the relaxation's first steps, and DFT finished it. No distortion of lower symmetry was looked for, except any that an order of spins or orbitals brings, so the crystal may be unstable against one.", "The values with spin–orbit coupling rest on a further run, with no atom moved. All the others leave it out.", "The hull is built from a list of measured and predicted phases of these elements, in the same method. Most of those were relaxed by a learned potential and then loosely by DFT, which in a few left the potential's cell as it was.", "In our tests the cohesive energies of 22 transition metals missed by 0.4 eV per atom on average, and a compound carries its elements' errors in proportion.", "The states at the Fermi level are averaged over about 0.1 eV.", "A label such as Sn1 counts that element's sites, in the structure's order.", "Our list of phases has no other structure of this formula, so none was compared.", "r²SCAN puts grey tin, the reference for Sn, about 0.1 eV per atom too far below white tin, the metal (against the real difference in Mehl et al., arXiv:2010.07168). So a metal's formation energy can be about 0.1 eV too high for each Sn atom, as our fit to measured intermetallics also finds, with a wide scatter. That changes its energy above the hull only where elemental Sn is a competing phase."], "values": {"formation_energy_eV_per_atom": -0.98, "energy_above_hull_meV_per_atom": 15, "cohesive_energy_eV_per_atom": 4.93, "band_gap_eV": 0.0, "states_at_fermi_level_per_eV_per_atom": 0.42, "unenhanced_sommerfeld_coefficient_mJ_per_K2_per_mol_of_atoms": 0.99, "density_g_per_cm3": 8.2, "volume_Å3_per_atom": 22.24, "magnetic_order": "none", "formation_energy_with_spin_orbit_eV_per_atom": -0.979, "band_gap_with_spin_orbit_eV": 0.0, "states_at_fermi_level_with_spin_orbit_per_eV_per_atom": 0.42, "dimensions_of_bonding": 3, "is_polar": true, "nearest_neighbours_Å": {"Rh–Sn": 2.73, "Pd–Sn": 2.8, "Y–Pd": 3.03, "La–Pd": 3.08}, "neighbours": {"La": "4 Pd at 3.08 Å, 1 Rh at 3.14 Å and 6 Sn (2 at 3.28 and 4 at 3.42 Å)", "Y": "4 Pd (2 at 3.03 and 2 at 3.06 Å), 1 Rh at 3.04 Å and 6 Sn (2 at 3.28, 2 at 3.33 and 2 at 3.35 Å)", "Rh": "6 Sn (2 at 2.73 and 4 at 2.80 Å), 2 Y at 3.04 Å and 1 La at 3.14 Å", "Pd": "3 Sn (1 at 2.80, 1 at 2.91 and 1 at 2.93 Å), 4 Y (2 at 3.03 and 2 at 3.06 Å) and 2 La at 3.08 Å", "Sn1": "2 Rh at 2.73 Å, 2 Pd at 2.93 Å, 2 Sn at 3.25 Å, 2 La at 3.28 Å and 4 Y at 3.35 Å", "Sn2": "2 Rh at 2.80 Å, 2 Pd at 2.80 and 2.91 Å, 2 Sn at 3.25 and 3.34 Å, 4 Y (2 at 3.28 and 2 at 3.33 Å) and 2 La at 3.42 Å"}, "shortest_distances_of_other_pairs_Å": {"La–Y": 3.95, "Y–Y": 3.97}, "lowest_mixture_of_other_formulas": [{"formula": "Y3RhPd2Sn3", "space_group": "P-62m", "share_of_atoms": 0.667, "formation_energy_eV_per_atom": -0.996, "structure_is_from": "OQMD"}, {"formula": "La3RhPd2Sn3", "space_group": "P-62m", "share_of_atoms": 0.333, "formation_energy_eV_per_atom": -0.993, "structure_is_from": "OQMD"}], "energy_above_that_mixture_meV_per_atom": 15}, "structure": {"cell": {"a": 4.054, "b": 13.07, "c": 7.557}, "sites": [["La", "2a", 0, 0, 0], ["Y", "4d", 0, 0.2029, 0.3867], ["Rh", "2a", 0, 0, 0.5842], ["Pd", "4e", 0.5, 0.1697, 0.0881], ["Sn", "2b", 0.5, 0, 0.3415], ["Sn", "4e", 0.5, 0.1279, 0.7106]], "relaxed_in": "r²SCAN", "before_relaxation": {"source": "a calculated one from the Open Quantum Materials Database", "space_group": "Amm2", "cell": {"a": 4.055, "b": 13.146, "c": 7.591}, "sites": [["La", "2a", 0, 0, 0], ["Y", "4d", 0, 0.2032, 0.3864], ["Rh", "2a", 0, 0, 0.5845], ["Pd", "4e", 0.5, 0.1693, 0.0884], ["Sn", "2b", 0.5, 0, 0.3403], ["Sn", "4e", 0.5, 0.128, 0.7113]]}}, "notes_on_the_results": {"notes": ["The formation energy is relative to double hcp La, hcp Y (ferromagnetic in r²SCAN, unlike the real metal; the moments lower that metal by about 40 meV per Y atom), fcc Rh, fcc Pd (ferromagnetic in r²SCAN, unlike the real metal; the moments lower that metal by about 10 meV per Pd atom) and grey Sn.", "No lower state came from starting with parallel or opposed spins."]}, "run_times": {"relaxation_and_ground_state": ["The learned potential PET-MAD, first guess at the structure, which DFT may not use (9 atoms): 14 s on 4 vCPUs (AMD EPYC).", "r²SCAN single point, 7 runs (9 atoms): from 11 s (168 k-points, light settings) to 45 s (480 k-points) on 4 vCPUs (AMD EPYC), summing to 3.4 min.", "r²SCAN single point, 5 runs (spin-polarised, light settings): from 10 s (9 atoms, 168 k-points) to 26 s (18 atoms, 90 k-points) on 16 vCPUs (AMD EPYC), summing to 1.8 min.", "r²SCAN relaxation (9 atoms, 180 k-points, 5 steps): 14 s on 16 vCPUs (AMD EPYC).", "r²SCAN single point with band energies (9 atoms, 224 k-points, bands at 205 k-points): 16 s on 16 vCPUs (AMD EPYC).", "r²SCAN single point with density of states (9 atoms, 96 k-points, 768-point k-mesh for the density of states): 15 s on 16 vCPUs (AMD EPYC).", "r²SCAN+SOC single point with density of states (9 atoms, 96 k-points, 768-point k-mesh for the density of states): 42 s on 16 vCPUs (AMD EPYC).", "Together these used 66 vCPU-minutes."]}}